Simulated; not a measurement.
{"formula": "C20H26CuN4O8", "space_group": "P-1", "property": "Bader charges", "method": {"name": "r²SCAN+rVV10, with Bader's analysis of the density", "program": "our DFT code", "known_error": "In our tests on over 100 crystals, our DFT code's and VASP's mean charges of an element differed by 0.01 e in the median, and by about 0.3 e at most, in perchlorates, where our DFT code's match a calculation with all the electrons."}, "notes": ["Sites are numbered by element in the order of the structure's list, and are given only where an element's atoms differ by 0.05 e or more.", "A Bader charge is not an oxidation state: in a salt it's usually smaller, and in an alloy it also counts how the atoms share the space.", "Our own script averages the atoms' charges, and gives any maximum of the density on a bond between two like atoms of a non-metal or metalloid to those atoms.", "The remaining notes are on the crystal's structure and ground state.", "r²SCAN binds monovalent Cu in oxides too weakly against divalent Cu and the metal, by about 0.1 eV for each Cu atom in our test against measurement. So it makes Cu₂O unstable against CuO and Cu, though the real one is stable.", "Without a U, the gap in r²SCAN+rVV10 of a compound with moments on an open d shell can be several times too narrow.", "r²SCAN+rVV10 can choose the wrong magnetic order, or give one to a crystal that really has none."], "caution": "The crystal's structure or ground state is in some doubt; see the notes after the results.", "structure": {"cell": {"a": 6.056, "b": 7.027, "c": 13.034, "alpha": 89.88, "beta": 104.76, "gamma": 100.8}, "sites": [["N", "2i", 0.0201, 0.7588, 0.4639], ["N", "2i", 0.1995, 0.2237, 0.9662], ["H", "2i", 0.0656, 0.3662, 0.0451], ["H", "2i", 0.2139, 0.3092, 0.6861], ["H", "2i", 0.1248, 0.6782, 0.6163], ["H", "2i", 0.0873, 0.0595, 0.6585], ["H", "2i", 0.2082, 0.0378, 0.2644], ["H", "2i", 0.2347, 0.5726, 0.819], ["H", "2i", 0.306, 0.172, 0.5969], ["H", "2i", 0.233, 0.6712, 0.3763], ["H", "2i", 0.3292, 0.9096, 0.4355], ["H", "2i", 0.3106, 0.7639, 0.1777], ["H", "2i", 0.3285, 0.355, 0.3214], ["H", "2i", 0.3587, 0.7047, 0.5151], ["H", "2i", 0.4764, 0.3671, 0.9166], ["Cu", "1a", 0, 0, 0], ["C", "2i", 0.0237, 0.2837, 0.4427], ["C", "2i", 0.1569, 0.1922, 0.6246], ["C", "2i", 0.2484, 0.7612, 0.4471], ["C", "2i", 0.2777, 0.869, 0.8714], ["C", "2i", 0.3341, 0.7178, 0.8189], ["C", "2i", 0.3529, 0.0608, 0.2284], ["C", "2i", 0.3637, 0.2277, 0.9191], ["C", "2i", 0.4077, 0.0611, 0.8711], ["C", "2i", 0.409, 0.9104, 0.1788], ["C", "2i", 0.484, 0.2489, 0.2298], ["O", "2i", 0.1094, 0.8288, 0.9186], ["O", "2i", 0.1859, 0.4029, 0.0057], ["O", "2i", 0.2112, 0.2794, 0.4217], ["O", "2i", 0.4382, 0.4014, 0.2778]], "relaxed_in": "r²SCAN+rVV10", "starting_structure": "a measured one from the Crystallography Open Database"}, "values": {"mean_charges_e": {"N": -1.02, "H": 0.15, "Cu": 1.14, "C": 0.39, "O": -1.12}, "charges_of_unlike_sites_e": {"N1": -1.31, "N2": -0.72, "H1": 0.64, "H2": 0.06, "H3": 0.08, "H4": 0.04, "H5": 0.05, "H6": 0.05, "H7": 0.08, "H8": 0.04, "H9": 0.05, "H10": 0.06, "H11": 0.65, "H12": 0.08, "H13": 0.13, "C1": 1.5, "C2": 0.33, "C3": 0.33, "C4": 0.72, "C5": -0.02, "C6": -0.03, "C7": 0.61, "C8": 0.0, "C9": -0.05, "C10": 0.55, "O1": -1.22, "O2": -0.77, "O3": -1.26, "O4": -1.23}, "mean_basin_volumes_Å3": {"N": 11.5, "H": 5.7, "Cu": 10.9, "C": 9.1, "O": 16.3}}, "ground_state": {"method": "r²SCAN+rVV10", "program": "our DFT code", "energy_above_hull_meV_per_atom": 241, "magnetic_order": "antiferromagnetic"}, "notes_on_the_results": {"notes": ["The remaining notes are on the crystal's structure and ground state.", "The crystal's relaxation moved far from the starting structure.", "Its volume ends 8% smaller than in the measured structure from which it began. The calculation leaves out thermal and zero-point expansion."]}, "run_times": {"this_property": ["Our DFT code, r²SCAN+rVV10 single point with Bader charges (118 atoms, 48 k-points, spin-polarised): 3.0 min on 16 vCPUs (AMD EPYC)."]}}